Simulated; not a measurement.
{"material": "amorphous SiO₂/largely crystalline HfO₂ with an oxide layer of 75% La and 25% Dy", "family": "dipole layers between amorphous silica and largely crystalline hafnia", "design": {"dopant": "La", "codopant": "Dy", "share": 25}, "added_cations_1e14_per_cm2": {"Dy": 1.81, "La": 5.44}, "method": "Learned potentials made this structure. NEP89 quenched the two films, and PET-MAD relaxed them, and then, with every mass set to 25 u, melted the middle of the stack at 5000 K, held it at 3200 K for 4.5 ps, cooled it to 1400 K in 9 ps and then to 100 K, and relaxed it. r²SCAN in our DFT code at 500 eV (PAW, Γ point, dipole correction) then relaxed it for up to 12 steps, towards 0.12 eV/Å. Atoms tagged 0 stayed where the potentials put them, and those tagged 2 moved as one body. The undoped stacks' and crystalline oxides' values were calculated beforehand in our DFT code, with the same PAW files. A threshold shift is the vacuum step of a blank, which is the same stack with a layer of HfO₂, less this stack's. The learned potential is poor for open 4f shells, so it melted Y in place of Dy, and only the DFT relaxation tells the two apart. There Dy is trivalent, with its 4f electrons held in the core, so their levels are left out of the gap.", "check_against_measurements": "This method missed its check: for six elements, differences between mean shifts were 0.32 V off, where 0.25 was allowed and predicting no change gives 0.44. That supports a large change's direction, and not its size. The other quantities are unchecked. Measured with Dy alone, in other stacks: about −0.25 V from a 1 nm cap, of which an unknown share reached the interface (Van Elshocht et al., Journal of Vacuum Science and Technology B 27, 209, 2009).", "limits": "There is no silicon channel, gate metal or fixed charge, and the layer was put at the interface by hand. The potentials have no explicit long-range electrostatics. PET-MAD's energies favour large dipoles more than r²SCAN's do, so it probably exaggerates differences between layers. The slab's free faces can set its gap. The melt's height is fixed by an assumed volume for each oxide, which the added thickness mostly repeats.", "note": "This is one small glass. Its step scatters from glass to glass by 0.6 to 1.2 V, depending on the layer, so only the mean of many is a prediction. A state's shares are as our DFT code divides it among the atoms, and another division would give other shares.", "caution": "Some of these results are doubtful; see the notes after them.", "zero_of_the_shifts": "The blank only adds HfO₂ to HfO₂, which should shift nothing, yet its vacuum step lies 0.26 ± 0.05 V from that of the stack with no layer, for an unknown cause. So the zero of these shifts is unsure by about that much, and those from the blank were mostly more negative than the measured ones.", "threshold_shift_of_all_cells_V": {"mean": -0.62, "standard_error": 0.06, "cells": 127, "mean_from_the_stack_with_no_layer": -0.359}, "r2SCAN": {"vacuum_step_hafnia_less_silica_eV": -1.132, "slab_gap_eV": 4.414, "highest_filled_state_shares": {"O": 0.93, "Si": 0.0, "Hf": 0.05, "La": 0.01, "Dy": 0.0}, "lowest_empty_state_shares": {"O": 0.4, "Si": 0.0, "Hf": 0.59, "La": 0.0, "Dy": 0.0}, "threshold_shift_V": -0.491, "largest_force_left_eV_per_angstrom": 0.09, "dopants": {"Dy": {"effective_coordination_number": 5.89, "oxygen_bond_angstrom": 2.343, "share_of_its_oxygens_on_Si": 0.18, "share_of_its_oxygens_on_Hf": 0.82}, "La": {"effective_coordination_number": 4.91, "oxygen_bond_angstrom": 2.429, "share_of_its_oxygens_on_Si": 0.65, "share_of_its_oxygens_on_Hf": 0.42}}, "Si_O_Si_bridges": 40, "oxygens_on_one_Si": 17, "O_O_bonds": 0}, "structure_from_the_learned_potentials": {"cell_angstrom": [10.5, 10.5, 29.0], "elements": "O Si O Si O O O Si Si Si Si O O O O O O O Si O O O O O O O O Si Si O O O Si Si Si Si O O O O O Si O Si Si O O Si O O O Si Si Si O O Si O O O O O O O O O O Si Si O O Si O O O O Hf O Hf O Hf O O O O O O O Hf O O O O Hf O Hf Hf Hf Hf Hf O O O O O O O O Hf Hf O O O O O O O O Hf Hf O O Hf O Hf O O Hf O Hf O Hf O O Hf O Hf O Hf Hf O Hf O O La O O La O O La La La Dy O O O Dy O O O O O La", "tags": "11100011011101111000110011011101001011001111000111100000000100000100000112211211111112122112122122112222121111211122211212222222211211212212112211111111111111111111", "positions_angstrom": [[8.684, 3.689, 13.279], [1.419, 10.298, 14.918], [6.133, 2.827, 9.146], [8.991, 2.382, 6.178], [5.299, 9.043, 7.078], [9.316, 6.219, 5.092], [1.771, 1.184, 14.114], [6.32, 1.308, 15.342], [4.609, 7.704, 7.66], [2.202, 4.77, 11.168], [5.907, 4.3, 9.752], [1.784, 9.886, 9.652], [9.418, 9.768, 7.44], [10.325, 0.827, 18.12], [6.924, 5.449, 9.318], [2.571, 6.33, 10.744], [4.436, 4.961, 9.406], [3.86, 3.095, 7.966], [1.38, 1.75, 6.537], [6.755, 5.609, 5.085], [3.225, 4.188, 12.23], [4.443, 7.709, 9.304], [10.026, 8.776, 5.091], [5.055, 3.831, 5.826], [4.542, 1.196, 15.124], [8.366, 1.687, 9.977], [8.08, 2.36, 7.532], [3.95, 7.249, 10.79], [6.329, 5.642, 12.167], [7.726, 6.402, 12.001], [10.437, 7.407, 7.29], [6.442, 10.133, 15.501], [5.292, 5.45, 5.758], [2.692, 6.386, 6.109], [2.626, 0.755, 9.314], [8.342, 5.941, 8.718], [5.117, 6.6, 11.695], [9.53, 5.452, 9.684], [0.071, 2.704, 6.451], [8.96, 0.892, 5.474], [2.011, 4.142, 9.617], [2.232, 8.259, 12.814], [7.677, 4.314, 15.632], [0.564, 9.669, 10.688], [9.948, 10.167, 5.942], [8.339, 5.241, 7.277], [8.464, 3.611, 5.259], [7.301, 1.728, 8.805], [0.007, 0.557, 11.202], [3.458, 8.488, 11.764], [10.322, 10.136, 14.971], [4.161, 2.634, 6.444], [5.199, 0.071, 7.592], [8.218, 5.172, 5.658], [0.951, 0.298, 5.939], [2.693, 2.35, 5.772], [10.4, 7.28, 5.659], [2.547, 5.174, 7.202], [3.906, 0.121, 8.571], [10.108, 8.631, 9.817], [8.208, 7.57, 8.559], [5.4, 6.366, 7.125], [3.919, 6.022, 5.075], [6.625, 0.3, 8.3], [1.715, 1.569, 8.101], [2.767, 1.636, 10.632], [4.995, 1.237, 6.466], [9.597, 8.398, 8.29], [3.162, 4.442, 8.53], [3.12, 7.67, 7.003], [1.366, 6.71, 5.258], [7.31, 3.819, 14.09], [5.249, 2.71, 20.251], [1.767, 9.762, 23.921], [1.768, 6.264, 23.925], [7.811, 2.037, 19.056], [4.518, 4.519, 19.59], [1.765, 2.762, 23.921], [3.975, 2.701, 16.763], [0.505, 4.786, 18.416], [4.144, 1.063, 19.709], [5.134, 4.514, 17.691], [8.297, 4.677, 18.118], [5.525, 6.212, 20.286], [3.079, 3.247, 18.732], [4.172, 4.514, 21.911], [4.227, 6.826, 15.482], [9.421, 4.52, 21.91], [2.917, 8.013, 23.496], [6.045, 2.303, 16.659], [9.931, 3.087, 16.853], [9.425, 8.012, 21.912], [8.205, 7.171, 16.254], [2.914, 1.012, 23.494], [6.692, 1.015, 22.108], [1.532, 6.625, 18.592], [0.331, 9.762, 22.391], [5.582, 6.264, 22.396], [4.542, 7.858, 19.62], [9.239, 8.074, 19.835], [9.418, 1.019, 21.909], [1.447, 4.514, 22.107], [9.458, 9.766, 23.859], [9.456, 2.766, 23.861], [3.587, 3.914, 15.149], [9.46, 6.264, 23.867], [2.711, 8.476, 18.782], [3.187, 6.08, 19.467], [1.293, 9.9, 18.453], [9.396, 4.82, 19.785], [6.696, 4.515, 22.105], [1.594, 6.403, 16.625], [10.349, 2.773, 20.133], [5.421, 7.847, 17.848], [4.168, 1.014, 21.911], [7.019, 6.264, 23.924], [4.209, 9.765, 23.869], [0.022, 8.13, 18.193], [7.907, 2.876, 17.271], [8.163, 1.014, 23.493], [8.231, 6.434, 19.923], [4.209, 6.261, 23.864], [8.168, 8.013, 23.495], [1.452, 8.013, 22.105], [2.914, 4.512, 23.495], [7.015, 2.766, 23.922], [6.699, 8.012, 22.107], [5.578, 2.765, 22.395], [7.018, 9.762, 23.922], [9.166, 0.879, 19.798], [2.139, 0.939, 19.388], [5.58, 9.763, 22.396], [4.313, 0.772, 17.787], [0.137, 9.733, 20.288], [0.329, 2.764, 22.392], [6.408, 2.414, 14.023], [8.166, 4.514, 23.495], [1.443, 1.013, 22.104], [1.055, 2.678, 18.26], [0.331, 6.265, 22.395], [1.988, 2.277, 16.603], [2.561, 5.662, 15.01], [4.174, 8.019, 21.914], [4.205, 2.763, 23.863], [4.303, 9.311, 16.243], [1.935, 9.994, 16.466], [8.096, 1.449, 15.702], [8.554, 9.468, 16.442], [2.423, 9.229, 14.111], [6.278, 5.077, 13.713], [3.72, 2.205, 13.116], [10.326, 2.495, 14.641], [10.394, 2.587, 10.193], [9.758, 5.461, 16.41], [1.976, 6.774, 13.379], [8.242, 9.652, 19.115], [0.623, 4.731, 14.843], [6.114, 6.118, 16.465], [5.059, 9.779, 20.2], [0.691, 4.424, 11.683], [6.092, 4.22, 11.362], [0.862, 8.646, 11.974], [0.253, 6.413, 20.267], [9.889, 6.329, 11.787]]}, "structure_after_r2SCAN": {"cell_angstrom": [10.5, 10.5, 29.0], "elements": "O Si O Si O O O Si Si Si Si O O O O O O O Si O O O O O O O O Si Si O O O Si Si Si Si O O O O O Si O Si Si O O Si O O O Si Si Si O O Si O O O O O O O O O O Si Si O O Si O O O O Hf O Hf O Hf O O O O O O O Hf O O O O Hf O Hf Hf Hf Hf Hf O O O O O O O O Hf Hf O O O O O O O O Hf Hf O O Hf O Hf O O Hf O Hf O Hf O O Hf O Hf O Hf Hf O Hf O O La O O La O O La La La Dy O O O Dy O O O O O La", "tags": "11100011011101111000110011011101001011001111000111100000000100000100000112211211111112122112122122112222121111211122211212222222211211212212112211111111111111111111", "positions_angstrom": [[8.597, 4.058, 13.018], [1.386, 10.543, 14.695], [6.082, 2.87, 9.107], [8.991, 2.382, 6.178], [5.299, 9.043, 7.078], [9.316, 6.219, 5.092], [1.74, 1.402, 13.863], [6.293, 1.542, 15.11], [4.609, 7.704, 7.66], [2.112, 4.849, 11.088], [5.878, 4.346, 9.716], [1.789, 9.948, 9.658], [9.418, 9.768, 7.44], [10.263, 1.106, 17.851], [6.893, 5.473, 9.265], [2.446, 6.398, 10.603], [4.409, 5.004, 9.385], [3.86, 3.095, 7.966], [1.38, 1.75, 6.537], [6.755, 5.609, 5.085], [3.158, 4.387, 12.183], [4.424, 7.752, 9.277], [10.026, 8.776, 5.091], [5.055, 3.831, 5.826], [4.524, 1.442, 14.873], [8.224, 1.769, 10.026], [8.08, 2.36, 7.532], [3.805, 7.335, 10.715], [6.2, 5.815, 12.07], [7.577, 6.591, 11.886], [10.437, 7.407, 7.29], [6.395, 10.373, 15.251], [5.292, 5.45, 5.758], [2.692, 6.386, 6.109], [2.646, 0.784, 9.307], [8.342, 5.941, 8.718], [4.933, 6.706, 11.669], [9.474, 5.398, 9.72], [0.071, 2.704, 6.451], [8.96, 0.892, 5.474], [1.987, 4.134, 9.58], [2.097, 8.476, 12.668], [7.663, 4.539, 15.41], [0.481, 9.85, 10.601], [9.948, 10.167, 5.942], [8.339, 5.241, 7.277], [8.464, 3.611, 5.259], [7.24, 1.751, 8.798], [0.013, 0.82, 10.951], [3.319, 8.616, 11.612], [10.297, 10.351, 14.743], [4.161, 2.634, 6.444], [5.199, 0.071, 7.592], [8.218, 5.172, 5.658], [0.951, 0.298, 5.939], [2.693, 2.35, 5.772], [10.4, 7.28, 5.659], [2.547, 5.174, 7.202], [3.906, 0.121, 8.571], [10.068, 8.767, 9.776], [8.208, 7.57, 8.559], [5.4, 6.366, 7.125], [3.919, 6.022, 5.075], [6.625, 0.3, 8.3], [1.715, 1.569, 8.101], [2.978, 1.665, 10.592], [4.995, 1.237, 6.466], [9.597, 8.398, 8.29], [3.162, 4.442, 8.53], [3.12, 7.67, 7.003], [1.366, 6.71, 5.258], [7.246, 4.056, 13.893], [5.173, 2.988, 19.977], [1.671, 10.043, 23.641], [1.672, 6.545, 23.646], [7.761, 2.338, 18.829], [4.47, 4.801, 19.299], [1.669, 3.042, 23.642], [3.928, 2.964, 16.512], [0.451, 5.061, 18.17], [4.09, 1.331, 19.44], [5.121, 4.785, 17.422], [8.254, 4.929, 17.86], [5.457, 6.492, 20.009], [3.029, 3.533, 18.438], [4.076, 4.795, 21.632], [4.132, 7.086, 15.179], [9.325, 4.801, 21.631], [2.822, 8.294, 23.217], [6.007, 2.561, 16.406], [9.896, 3.373, 16.587], [9.329, 8.293, 21.632], [8.136, 7.39, 15.913], [2.818, 1.293, 23.214], [6.597, 1.296, 21.828], [1.467, 6.912, 18.331], [0.236, 10.043, 22.112], [5.486, 6.545, 22.116], [4.48, 8.127, 19.319], [9.175, 8.349, 19.556], [9.322, 1.3, 21.629], [1.351, 4.795, 21.827], [9.362, 10.047, 23.58], [9.36, 3.048, 23.582], [3.518, 4.212, 14.988], [9.364, 6.545, 23.588], [2.648, 8.752, 18.504], [3.134, 6.357, 19.165], [1.225, 10.182, 18.194], [9.339, 5.082, 19.514], [6.601, 4.796, 21.826], [1.523, 6.609, 16.373], [10.297, 3.045, 19.866], [5.343, 8.074, 17.542], [4.072, 1.294, 21.632], [6.923, 6.544, 23.645], [4.113, 10.046, 23.59], [-0.045, 8.405, 17.897], [7.868, 3.123, 17.022], [8.068, 1.295, 23.214], [8.182, 6.71, 19.635], [4.113, 6.542, 23.585], [8.072, 8.294, 23.216], [1.356, 8.294, 21.826], [2.818, 4.792, 23.216], [6.92, 3.047, 23.643], [6.603, 8.293, 21.828], [5.482, 3.046, 22.116], [6.922, 10.044, 23.642], [9.104, 1.153, 19.526], [2.084, 1.222, 19.113], [5.484, 10.044, 22.117], [4.268, 1.03, 17.53], [0.07, 10.008, 20.013], [0.233, 3.045, 22.113], [6.425, 2.625, 13.78], [8.07, 4.795, 23.215], [1.347, 1.294, 21.825], [1.01, 2.954, 17.995], [0.235, 6.546, 22.116], [1.914, 2.547, 16.326], [2.524, 5.925, 14.776], [4.078, 8.3, 21.635], [4.11, 3.044, 23.584], [4.248, 9.567, 15.977], [1.907, 10.306, 16.245], [8.06, 1.674, 15.483], [8.512, 9.702, 16.147], [2.391, 9.426, 13.962], [6.161, 5.297, 13.637], [3.771, 2.323, 12.781], [10.371, 2.78, 14.408], [10.191, 2.82, 9.935], [9.692, 5.739, 16.198], [1.816, 6.982, 13.182], [8.183, 9.932, 18.844], [0.399, 5.091, 14.479], [6.04, 6.35, 16.112], [4.995, 10.046, 19.927], [0.643, 4.38, 11.617], [6.012, 4.333, 11.335], [0.717, 8.952, 11.963], [0.188, 6.703, 19.992], [9.732, 6.137, 12.128]]}, "notes_on_the_results": {"known_limit": "Where our DFT code holds a lanthanide's 4f shell in the core, it uses pslibrary's PAW files with an added f projector. That projector was set by agreement with VASP, so a repeat in VASP isn't wholly independent. "}, "run_times": ["melt and quench of 2 cells with the learned potential PET-MAD, 64 runs (164 atoms): 2,838 to 6,521 s each on 4 vCPUs (AMD EPYC, Intel Xeon).", "r²SCAN relaxation in our DFT code, 127 runs (164 atoms): 148 to 838 s each on 16 vCPUs (AMD EPYC, Intel Xeon).", "HSE06 single point in our DFT code, 4 runs (164 atoms): 502 to 893 s each on 16 vCPUs (AMD EPYC, Intel Xeon)."]}